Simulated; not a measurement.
{"formula": "Nb4FeSi3", "space_group": "I4/mcm", "property": "plasma frequency and Fermi velocity", "method": {"name": "r²SCAN", "program": "The DFT code and BoltzTraP2 26.3.1", "known_error": "In our tests on 28 metals, its plasma frequencies missed the measured ones by 13% in the median and were mostly too high, most of all in the magnets Fe and FeSn, at 1.7 and 2.6 times the measured."}, "notes": ["BoltzTraP2 interpolated the bands from 560 irreducible k-points. The sums over the Fermi surface are at 300 K, without spin–orbit coupling. The plasma frequency is Drude's, unscreened. All electrons are taken to have one mean free path λ, which isn't calculated. Correlations that make electrons heavier are left out.", "These are the figures of the magnetic order that is given, and can change much with that order.", "The remaining notes are on the crystal's structure and ground state.", "r²SCAN puts the magnetic metals Cr, Fe and Co too low in energy beside many of their compounds, so one that has been made can seem unstable, most of all where that element is among its competing phases.", "r²SCAN can give a metal moments that are too large, or that the real one lacks, and can choose the wrong order."], "values": {"plasma_frequency_eV": 2.22, "rms_fermi_velocity_1e5_m_per_s": 2.87, "resistivity_times_mean_free_path_1e-16_ohm_m2": 31.3, "lowest_plasma_frequency_eV": 2.14, "highest_plasma_frequency_eV": 2.39, "resistivity_times_mean_free_path_along_best_axis_1e-16_ohm_m2": 24.4, "resistivity_times_mean_free_path_along_worst_axis_1e-16_ohm_m2": 36.3, "spin_polarisation_of_current_percent": 19}, "structure": {"cell": {"a": 9.922, "c": 4.906}, "sites": [["Nb", "16k", 0.083, 0.2174, 0], ["Fe", "4b", 0, 0.5, 0.25], ["Si", "4a", 0, 0, 0.25], ["Si", "8h", 0.1518, 0.6518, 0]], "relaxed_in": "r²SCAN", "starting_structure": "a calculated one from the Alexandria database"}, "ground_state": {"method": "r²SCAN", "program": "dft", "energy_above_hull_meV_per_atom": 29, "magnetic_order": "ferromagnetic"}, "notes_on_the_results": {"notes": ["The plasma frequency is 2.14 eV in the ab plane and 2.39 along c, with a root mean square of 2.22.", "The resistivity times λ is 36.3 × 10⁻¹⁶ Ω m² in the ab plane and 24.4 along c, with a harmonic mean of 31.3.", "The mean plasma frequency is 1.72 eV for the majority spin and 1.41 eV for the minority spin, which add in squares. In these sums the two spins have 0.14 and 0.21 states per eV and atom, with root-mean-square velocities of 3.55 and 2.33 × 10⁵ m/s. With one relaxation time, the current's spin polarisation is 19%, in favour of the majority spin."]}, "run_times": {"this_property": ["r²SCAN single point with band energies, 8 runs (16 atoms, 384 k-points, spin-polarised): from 16 s (bands at 42 k-points) to 48 s (bands at 320 k-points) on 16 vCPUs (AMD EPYC), summing to 4.8 min.", "BoltzTraP2, band interpolation and Boltzmann transport, 4 runs (16 atoms, 18 bands): from 4 s (42 irreducible k-points) to 9 s (560 irreducible k-points) on 4 vCPUs (AMD EPYC), summing to 22 s.", "Together these used 77 vCPU-minutes."]}}